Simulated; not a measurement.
{"formula": "LaYCu2GeSi", "space_group": "P3m1", "property": "plasma frequency and Fermi velocity", "method": {"name": "r²SCAN", "program": "The DFT code and BoltzTraP2 26.3.1", "known_error": "In our tests on 28 metals, its plasma frequencies missed the measured ones by 13% in the median and were mostly too high, most of all in the magnets Fe and FeSn, at 1.7 and 2.6 times the measured."}, "notes": ["BoltzTraP2 interpolated the bands from 564 irreducible k-points. The sums over the Fermi surface are at 300 K, without spin–orbit coupling. The plasma frequency is Drude's, unscreened. All electrons are taken to have one mean free path λ, which isn't calculated. Correlations that make electrons heavier are left out."], "structure": {"cell": {"a": 4.206, "c": 7.928}, "sites": [["La", "1a", 0, 0, 0], ["Y", "1a", 0, 0, 0.4971], ["Cu", "1b", "1/3", "2/3", 0.2694], ["Cu", "1c", "2/3", "1/3", 0.7252], ["Ge", "1b", "1/3", "2/3", 0.7343], ["Si", "1c", "2/3", "1/3", 0.2626]], "relaxed_in": "r²SCAN", "starting_structure": "a calculated one from the Open Quantum Materials Database"}, "values": {"plasma_frequency_eV": 2.48, "rms_fermi_velocity_1e5_m_per_s": 4.11, "resistivity_times_mean_free_path_1e-16_ohm_m2": 37.4, "lowest_plasma_frequency_eV": 1.65, "highest_plasma_frequency_eV": 2.8, "resistivity_times_mean_free_path_along_best_axis_1e-16_ohm_m2": 31.4, "resistivity_times_mean_free_path_along_worst_axis_1e-16_ohm_m2": 60.4}, "ground_state": {"method": "r²SCAN", "program": "dft", "energy_above_hull_meV_per_atom": 7, "magnetic_order": "none"}, "notes_on_the_results": {"notes": ["The plasma frequency is 2.80 eV in the ab plane and 1.65 along c, with a root mean square of 2.48. On their own k-mesh, these sums have 0.28 states per eV and atom at the Fermi level.", "The resistivity times λ is 31.4 × 10⁻¹⁶ Ω m² in the ab plane and 60.4 along c, with a harmonic mean of 37.4."]}, "run_times": {"this_property": ["r²SCAN single point with band energies, 2 runs (6 atoms, 450 k-points): 19 s (bands at 84 k-points) and 28 s (bands at 202 k-points) on 4 vCPUs (AMD EPYC).", "r²SCAN single point with band energies, 3 runs (6 atoms, 450 k-points): from 15 s (bands at 320 k-points) to 23 s (bands at 564 k-points) on 16 vCPUs (AMD EPYC), summing to 55 s.", "BoltzTraP2, band interpolation and Boltzmann transport, 3 runs (6 atoms, 6 bands): from 5 s (84 irreducible k-points) to 8 s (564 irreducible k-points) on 4 vCPUs (AMD EPYC), summing to 18 s.", "Together these used 19 vCPU-minutes."]}}